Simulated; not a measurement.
{"formula": "CsFeBP2O8(OH)", "space_group": "P2_1/c", "property": "orbital make-up of the electronic states", "method": {"name": "r²SCAN+U (U = 2.5 eV on Fe), with Löwdin's projections of the states", "program": "our DFT code", "known_error": "In our tests on eleven compounds of Cr to Ni, VASP's U, which acts on other orbitals than our DFT code's, gave the d states 1 to 9 points more of the valence edge, in one made the lowest empty state another band's, and moved the d states' centre up by up to 0.4 eV and the anion's p down by up to 0.6 in the five where those were compared, while another choice of orbitals often changes a share by 10 to 60% of itself."}, "notes": ["Our DFT code projects the states on free atoms' orbitals, made orthogonal by Löwdin's method, and our own script averages over energy, so counts and shares are approximate.", "A shell's centre is the mean energy of the middle 80% of its filled states, over all its element's atoms, and its marks are the means around their 10% and 90% points. Its count includes its share of the bonds, so a formally empty shell has one too.", "What a shell has below the lowest energy that is counted, as in the 2s bands of N, O and F, is left out, so its count can be short.", "Energies are from the valence-band top, and states are counted down to −12 eV, or −17 for Cs 5p. A shell may have gaps between its marks, so its centre is a mean and needn't be a level. Weight in a distant band can pull a mark far out, and the centre too.", "The U lowers the filled states of the shell that it acts on and raises the empty ones, so these figures depend on its size.", "The shares of the highest filled and the lowest empty state are means over any states that are degenerate with them. Those within 0.3 eV can differ, since a flatter band nearby can outweigh that state.", "The rest of the states lies in shells that aren't named, such as most elements' outer s, or in no orbital, as between the atoms. Most metals' empty p shells aren't projected on, so their neighbours' counts and shares take in part of that weight.", "The empty d shell of Cs isn't projected on, so the other atoms' shares take in part of that weight.", "These states are calculated without spin–orbit coupling, which would split Cs 5p.", "The remaining notes are on the crystal's structure and ground state.", "In our tests on oxides, the gap in r²SCAN with a U missed measured ones by 0.5 eV on average, and was about as often too wide as too narrow.", "r²SCAN+U can choose the wrong magnetic order, or give one to a crystal that really has none."], "structure": {"cell": {"a": 9.436, "b": 8.641, "c": 9.825, "beta": 103.13}, "sites": [["Cs", "4e", 0.1938, 0.1108, 0.0559], ["Fe", "4e", 0.204, 0.6562, 0.9307], ["H", "4e", 0.4043, 0.0646, 0.511], ["B", "4e", 0.3409, 0.0433, 0.6974], ["P", "4e", 0.0746, 0.569, 0.203], ["P", "4e", 0.4185, 0.7321, 0.7174], ["O", "4e", 0.0717, 0.5099, 0.8105], ["O", "4e", 0.0843, 0.6641, 0.0748], ["O", "4e", 0.1012, 0.665, 0.3374], ["O", "4e", 0.1964, 0.0592, 0.7263], ["O", "4e", 0.3183, 0.0378, 0.543], ["O", "4e", 0.3445, 0.6317, 0.8077], ["O", "4e", 0.3543, 0.7154, 0.5621], ["O", "4e", 0.4177, 0.1849, 0.7528], ["O", "4e", 0.4211, 0.5945, 0.263]], "relaxed_in": "r²SCAN+U (U = 2.5 eV on Fe)", "starting_structure": "a measured one from the Crystallography Open Database"}, "values": {"filled_shells": {"Cs 5p": {"electrons_per_atom": 6.0, "centre_eV": -5.63, "lower_mark_eV": -6.1, "upper_mark_eV": -4.5}, "Fe 3d": {"electrons_per_atom": 5.6, "centre_eV": -5.55, "lower_mark_eV": -7.4, "upper_mark_eV": -1.7}, "H 1s": {"electrons_per_atom": 0.3, "centre_eV": -6.88, "lower_mark_eV": -8.4, "upper_mark_eV": -3.5}, "B 2p": {"electrons_per_atom": 1.1, "centre_eV": -6.67, "lower_mark_eV": -8.9, "upper_mark_eV": -3.5}, "P 3p": {"electrons_per_atom": 1.1, "centre_eV": -5.26, "lower_mark_eV": -7.9, "upper_mark_eV": -2.3}, "O 2p": {"electrons_per_atom": 5.1, "centre_eV": -3.03, "lower_mark_eV": -7.3, "upper_mark_eV": -0.5}}, "shares_within_0.3_eV_of_the_valence_band_top_percent": {"O 2p": 92, "Fe 3d": 5, "the rest": 2}, "shares_within_0.3_eV_of_the_conduction_band_bottom_percent": {"Fe 3d": 91, "O 2p": 8, "P 3p": 1, "the rest": 1}, "shares_of_the_highest_filled_state_percent": {"O 2p": 94, "Fe 3d": 4, "the rest": 2}, "shares_of_the_lowest_empty_state_percent": {"Fe 3d": 92, "O 2p": 6, "the rest": 2}}, "ground_state": {"method": "r²SCAN+U", "program": "our DFT code", "energy_above_hull_meV_per_atom": 0, "magnetic_order": "antiferromagnetic"}, "notes_on_the_results": {"notes": ["The highest energy at which Cs 5p holds most of the states is −5.46 eV, with no empty range between that and the next filled states."]}, "run_times": {"this_property": ["Our DFT code, r²SCAN+U single point with density of states (60 atoms, 3×3×3 k-mesh, 252-point k-mesh for the density of states, spin-polarised): 11 min on 16 vCPUs (AMD EPYC)."]}}